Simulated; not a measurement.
{"formula": "Ba3BiO3Cl3", "space_group": "Pnma", "property": "Bader charges", "method": {"name": "r²SCAN+rVV10, with Bader's analysis of the density", "program": "our DFT code", "known_error": "In our tests on over 100 crystals, our DFT code's and VASP's mean charges of an element differed by 0.01 e in the median, and by about 0.3 e at most, in perchlorates, where our DFT code's match a calculation with all the electrons."}, "notes": ["A Bader charge is not an oxidation state: in a salt it's usually smaller, and in an alloy it also counts how the atoms share the space.", "Our own script averages the atoms' charges, and gives any maximum of the density on a bond between two like atoms of a non-metal or metalloid to those atoms.", "The values leave out spin–orbit coupling.", "The remaining notes are on the crystal's structure and ground state.", "Without spin–orbit coupling, a wide gap in r²SCAN+rVV10 of an oxide of Bi is typically within about 10% of the measured edge of absorption.", "With spin–orbit coupling a gap in r²SCAN+rVV10 is usually too narrow, so it needn't be nearer the real one than the gap without."], "caution": "The crystal's structure or ground state is in some doubt; see the notes after the results.", "values": {"mean_charges_e": {"Ba": 1.59, "Bi": 1.67, "O": -1.33, "Cl": -0.82}, "mean_basin_volumes_Å3": {"Ba": 25.6, "Bi": 30.0, "O": 16.6, "Cl": 31.7}}, "structure": {"cell": {"a": 7.008, "b": 12.008, "c": 11.963}, "sites": [["Ba", "4c", 0.1479, 0.25, 0.0244], ["Ba", "8d", 0.1714, 0.0685, 0.3884], ["Bi", "4c", 0.0962, 0.25, 0.6309], ["O", "4c", 0.2839, 0.25, 0.4985], ["O", "8d", 0.0712, 0.6277, 0.4444], ["Cl", "4c", 0.4143, 0.25, 0.234], ["Cl", "8d", 0.1135, 0.5061, 0.135]], "relaxed_in": "r²SCAN+rVV10", "starting_structure": "a measured one from the Crystallography Open Database"}, "ground_state": {"method": "r²SCAN+rVV10", "program": "our DFT code", "energy_above_hull_meV_per_atom": 0, "magnetic_order": "none"}, "notes_on_the_results": {"notes": ["The remaining notes are on the crystal's structure and ground state.", "The ground state's band edges weren't searched for again with spin–orbit coupling, so its gap with that may be too wide."]}, "run_times": {"this_property": ["Our DFT code, r²SCAN+rVV10 single point with Bader charges (40 atoms, 54 k-points): 43 s on 16 vCPUs (AMD EPYC)."]}}